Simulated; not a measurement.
{"step": "HF* → F* + H*", "covered_by": "F*, 18 in the cell, or 14.5 a nm²", "face": "tetragonal MoSi₂(112)", "about": "Part of a network of reactions for the thermal atomic layer deposition of MoSi2 on itself. The slab was cut from the crystal at rev-vdW-DF2's lattice (a = 3.215, c = 7.867 Å), and is 8.3 Å thick, with its lowest 57% of atoms held and Si outermost. In rev-vdW-DF2 it had the lowest surface energy of 19 endings of 9 low-index faces that aren't polar, each in its smallest cell, at chemical potentials midway between those of the film's equilibria with its two neighbouring solids. In rev-vdW-DF2's tests of this slab with Cl, CO and an adatom, a finer k-mesh than the energies' moved an energy of adsorption by up to 0.02 eV (1.8%), a wider cell (where the site was the same) by 0.03 eV (2.3%), and more held layers by 0.09 eV (7.4%), where the percentages are of those energies' mean size. Its outer atoms shift off their symmetric places, in patterns that lie within 0.02 eV a cell of one another. The film is taken to be this form of the crystal, though it may grow in another, or be amorphous.", "method": "Plane-wave PAW DFT in our DFT code. rev-vdW-DF2 made the structures and vibrations, from starts that learned potentials proposed, and r²SCAN+rVV10, optB88-vdW and RPBE are single points on those structures. optB88-vdW is close kin to rev-vdW-DF2, so their agreement shows little. RPBE has no dispersion, so it binds large fragments too weakly, to the slab and to each other. A star marks what is adsorbed. Energies are electronic, with no zero-point energy unless they say so. PET-MAD ran with D3 dispersion. The slab is Mo24Si60, with its lowest 48 atoms held, in a cell of 1.24 nm² by 25 Å, with a dipole correction. Its k-mesh is 2×2 shifted for structures and 3×3 for energies, which are extrapolated from a Gaussian smearing of 0.2 eV. Each energy had a search for lower electronic states. rev-vdW-DF2's also tested for a magnet, and the other methods have spin only where it found one. In a bond or a structure the slab's atoms are marked (s) and the layer's (l), and z is from the slab's highest atom under the layer alone. Atoms count as bonded within 1.22 times the sum of their covalent radii plus 0.1 Å, and hollows of different stacking aren't told apart. Wavenumbers are with the slab held still, so by the reduced mass the stretch of a bond to one of its atoms is too low, by up to about half where that atom is much the lighter. The layer is held still too, so the stretch of a heavy atom's bond to one of its light atoms can be several times too low. The layer's copies are spectators, and whatever the equation names is added to them. Every structure has that same count, which stay whole on the slab but are arranged anew, and its energy is taken against the layer alone, as its own search arranged it, which needn't be the lowest way. What is added can squeeze the spectators into the rest of a small cell, which can cost more than on a wide face at this coverage. Only a metal atom that is added, bare or in a complex, may bond to spectators, and not if one of its ligands is their like. Any other bond to one counts as another species, and so as another step. Whether such a layer would form, or last at a process's temperature, isn't tested here. Each reactant and product is at its lowest found, in a cell of its own with the whole layer.", "the_layer_alone_in_rev-vdW-DF2": {"copies_by_their_bonds": {"F to 1 Si": 13, "F to 1 Mo and 1 Si": 3, "F to 2 Si": 2}, "it_rebuilds_the_face": "It moves atoms of the slab by up to about 1.5 Å."}, "search": "The learned potential PET-MAD began 18 scans and 40 guesses with the bonds half made, tried tops in 112 further arrangements of the spectators, and refined the lowest. DFT tried 3 of its lowest paths, and a lower one may exist. Moves between sites, of the spectators too, are taken to be faster than the step.", "known_errors": ["Against 15 barriers of small molecules on Ru, Rh, Ir and NiAl, derived from measurements (three are those of functionals that match molecular beams, one of them RPBE), the mean absolute error was 0.41 eV (46% of the mean size) in rev-vdW-DF2, 0.50 (55%) in r²SCAN+rVV10, 0.35 (39%) in optB88-vdW and 0.16 (18%) in RPBE. On average rev-vdW-DF2 put the 7 from the gas 0.56 eV (77%) too low, the 5 splittings on the surface 0.29 eV (31%) too low and the 3 recombinations 0.28 eV (22%) too high. In rev-vdW-DF2, 29 differences between them of over 0.2 eV (0.87 on average) were 58% off, and 86% had the right sign. So rev-vdW-DF2 missed our pass mark (0.2 eV and 25%, with differences under 50% off and 85% right in sign). RPBE met it. Trends between faces are barely tested. No measured case had a halogen, a precursor or a large ligand, or was on Mo or a silicide.", "That check is of clean faces. Among spectators only two values were checked, water's binding among O on Ru and CO's barrier to burning among O on Rh (with 0.44 of a layer, against the measured 0.5), and the mean absolute error was 0.18 eV (20% of the mean size) in rev-vdW-DF2, 0.33 (37%) in r²SCAN+rVV10, 0.18 (21%) in optB88-vdW and 0.27 (30%) in RPBE. These are too few for a pass.", "A lower arrangement may exist. A fragment that is no step's reactant has seldom had such a start.", "Of 161 random states and tops on covered faces, a search twice as long from another seed found one lower by over 0.1 eV for 29 (18%), by 1.12 eV at most, and only a higher one for 25. It found one for 1 of the 2 that had none.", "In 14 random cases with no spin in the narrower cells, VASP's r²SCAN+rVV10 gave the saddles' heights over their two ends within 0.008 eV of this program's on average (1.0% of their mean size), and 0.04 eV at worst."], "outcome": "The top is a saddle that was converged on DFT's forces, with a negative curvature along its mode. DFT relaxations from its two sides gave the structures before and after it. Those could stop at 0.05 eV/Å, so either may be a shelf and no true minimum.", "top_above_the_reactants_eV": {"covered": {"rev-vdW-DF2": 0.93, "r²SCAN+rVV10": 0.9, "optB88-vdW": 0.99, "RPBE": 1.16, "range": "0.26 eV, 26% of their mean size (0.09 eV without RPBE)"}, "clean": {"rev-vdW-DF2": 0.35, "r²SCAN+rVV10": 0.33, "optB88-vdW": 0.38, "RPBE": 0.49}}, "top_above_the_free_molecule_eV": {"covered": {"rev-vdW-DF2": 0.64, "r²SCAN+rVV10": 0.53, "optB88-vdW": 0.65, "RPBE": 1.24, "range": "0.71 eV, 93% of their mean size (0.12 eV without RPBE)", "signs": "agree"}, "clean": {"rev-vdW-DF2": 0.08, "r²SCAN+rVV10": 0.03, "optB88-vdW": 0.1, "RPBE": 0.4}}, "top_above_the_products_eV": {"covered": {"rev-vdW-DF2": 1.92, "r²SCAN+rVV10": 2.27, "optB88-vdW": 2.03, "RPBE": 1.83, "range": "0.44 eV, 22% of their mean size (0.35 eV without RPBE)"}, "clean": {"rev-vdW-DF2": 2.33, "r²SCAN+rVV10": 2.53, "optB88-vdW": 2.44, "RPBE": 2.41}}, "reaction_energy_eV": {"covered": {"rev-vdW-DF2": -1.0, "r²SCAN+rVV10": -1.37, "optB88-vdW": -1.05, "RPBE": -0.68, "range": "0.69 eV, 67% of their mean size (0.37 eV without RPBE)", "signs": "agree"}, "clean": {"rev-vdW-DF2": -1.98, "r²SCAN+rVV10": -2.2, "optB88-vdW": -2.05, "RPBE": -1.92}}, "rise_of_the_top_from_the_clean_face_eV": {"rev-vdW-DF2": 0.56, "r²SCAN+rVV10": 0.5, "optB88-vdW": 0.55, "RPBE": 0.84, "range": "0.34 eV, 56% of their mean size (0.06 eV without RPBE)", "signs": "agree"}, "rates": {"about": "By transition-state theory, at kT/h over the highest in free energy of the top and the two sides, with no tunnelling, diffusion or count of equivalent paths. Where two fragments meet, a constant is per site, and is to be multiplied by both coverages. The adsorbate's atoms vibrate harmonically on a rigid slab, with imaginary modes and those under 50 cm⁻¹ raised to that, which understates the entropy of what is loosely bound. They leave out the layer's own vibrations and the entropy of its arrangements.", "°C": [200, 300, 400], "forward": {"rev-vdW-DF2_zero_point_change_to_the_top_eV": -0.12, "rev-vdW-DF2_prefactor_over_the_top_at_300_°C_per_s": "6.9e+11", "log10_rate_constant_per_s": {"rev-vdW-DF2": [3.3, 4.7, 5.8], "r²SCAN+rVV10": [3.6, 5.0, 6.0], "optB88-vdW": [2.7, 4.2, 5.4], "RPBE": [0.9, 2.8, 4.1], "range": [2.7, 2.2, 1.9], "range_without_RPBE": [0.9, 0.8, 0.6]}}, "backward": {"rev-vdW-DF2_zero_point_change_to_the_top_eV": -0.06, "rev-vdW-DF2_prefactor_over_the_top_at_300_°C_per_s": "1.0e+13", "log10_rate_constant_per_s": {"rev-vdW-DF2": [-6.9, -3.3, -0.9], "r²SCAN+rVV10": [-10.5, -6.4, -3.5], "optB88-vdW": [-8.0, -4.3, -1.7], "RPBE": [-5.9, -2.6, -0.2], "range": [4.6, 3.8, 3.3], "range_without_RPBE": [3.6, 3.1, 2.6]}}, "from_the_gas": {"about": "Of an ideal gas that is trapped at every collision, and then either leaves or takes this step, on 15 sites a nm². It assumes a free way to where the path begins, which may be a ready hole in the layer, so the real chance may be orders of magnitude lower.", "collisions_per_site_and_s_at_10_Pa": [18000.0, 16000.0, 15000.0], "log10_chance_per_collision_if_the_way_in_is_free": {"rev-vdW-DF2": [-8.9, -7.8, -7.0], "r²SCAN+rVV10": [-7.8, -6.8, -6.2], "optB88-vdW": [-9.0, -7.9, -7.0], "RPBE": [-15.2, -13.0, -11.4], "range": [7.4, 6.2, 5.2], "range_without_RPBE": [1.2, 1.1, 0.8]}}}, "in_rev-vdW-DF2": {"apart": {"HF*": "no bond to the slab", "F*": "F to 2 Si", "H*": "H to 1 Mo and 1 Si"}, "along_the_path": {"before": {"eV_against_the_top_on_the_structures_mesh": -0.68, "parting_F1–H2_Å": 0.95, "bonded": "no bond to the slab"}, "top": {"eV_against_the_top_on_the_structures_mesh": 0.0, "parting_F1–H2_Å": 1.13, "bonded": "F to 1 Si"}, "after": {"eV_against_the_top_on_the_structures_mesh": -1.38, "parting_F1–H2_Å": 2.32, "bonded": "F to 1 Si; H to 1 Mo and 1 Si"}}, "at_the_top": {"bonds_to_the_slab_Å": {"F1–Si(s)": [1.91]}, "own_bonds_Å": {"F1–H2": 1.13}, "bader_charge_e": -0.34, "bader_charges_e": {"F1": -0.75, "H2": 0.4}, "work_function_eV": {"the_layer_alone": 6.87, "with_it": 6.8}, "wavenumbers_cm-1": "770i 199 228 483 707 1364", "to_the_nearest_spectators_Å": ["H2–F(l) 2.23", "F1–F(l) 2.50", "F1–F(l) 2.78"], "structure_Å": "F1 0.00 0.00 0.68; H2 0.60 -0.77 0.12; Si(s) 0.45 1.03 -0.87; F(l) 0.30 -2.81 0.99; F(l) 1.78 1.69 0.24; F(l) -2.70 0.58 0.98"}}, "doubts": ["Some of these results are doubtful; see the notes after them."], "notes_on_the_results": {"doubts": ["HF*, with the layer, moves an atom of the slab by about 1.38 Å, so it doesn't simply lie on the face as that was cut.", "In rev-vdW-DF2 1 of 5 starts of HF* didn't stay as they were. The lowest of those moved an atom of the surface by 2.1 Å, 0.33 eV above the given state.", "F*, with the layer, moves an atom of the slab by about 1.78 Å, so it doesn't simply lie on the face as that was cut.", "H*, with the layer, moves an atom of the slab by about 1.55 Å, so it doesn't simply lie on the face as that was cut.", "The top, with the layer, moves an atom of the slab by about 1.31 Å, so it doesn't simply lie on the face as that was cut.", "The clean face's top moves distant atoms of the slab by up to 0.45 Å, so its energy may include a change of the face itself."]}, "run_times": ["a search for a fragment's layers with the learned potential PET-MAD (113 atoms): 2,383 s on 16 vCPUs (AMD EPYC).", "anneals by molecular dynamics, and relaxations with a learned potential, and not DFT (102 atoms): 85 s on one shared H100.", "relaxations with a learned potential, and not DFT (102 atoms): 3 s on one shared H100.", "rev-vdW-DF2 relaxation of a slab in our DFT code, 5 runs (102 atoms): 80 to 124 s each on 16 vCPUs (AMD EPYC, Intel Xeon).", "rev-vdW-DF2 single point on a slab in our DFT code, with a search for lower electronic states, 3 runs (102 to 104 atoms): 19 to 260 s each on 16 vCPUs (AMD EPYC).", "a search for a fragment's poses with the learned potential PET-MAD (86 atoms): 146 s on 16 vCPUs (AMD EPYC).", "a search for a step's saddles with the learned potential PET-MAD, 2 runs (86 to 104 atoms): 1,653 to 2,368 s each on 16 vCPUs (AMD EPYC).", "a search for a fragment's poses among spectators with the learned potential PET-MAD (104 atoms): 498 s on 16 vCPUs (Intel Xeon).", "rev-vdW-DF2 search for a saddle and its ends in our DFT code, with the learned potential PET-MAD choosing the steps (104 atoms): 2,146 s on 16 vCPUs (Intel Xeon).", "r²SCAN+rVV10 single point on a slab in our DFT code, with a search for lower electronic states, 2 runs (102 to 104 atoms): 128 to 132 s each on 16 vCPUs (AMD EPYC).", "optB88-vdW single point on a slab in our DFT code, with a search for lower electronic states, 2 runs (102 to 104 atoms): 37 to 85 s each on 16 vCPUs (AMD EPYC, Intel Xeon).", "RPBE single point on a slab in our DFT code, with a search for lower electronic states, 2 runs (102 to 104 atoms): 23 to 42 s each on 16 vCPUs (AMD EPYC).", "rev-vdW-DF2 force constants of an adsorbate by finite differences in our DFT code (104 atoms): 760 s on 16 vCPUs (Intel Xeon)."]}